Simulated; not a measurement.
{"formula": "BaGe2", "space_group": "I4_1/amd", "property": "the band gap in LAK, TASK, mTASK or HLE17, semilocal stand-ins for a hybrid", "method": {"name": "a meta-GGA made for gaps, starting from the crystal as relaxed in r²SCAN", "program": "VASP 6.6.1", "settings": {"functional": "HLE17"}, "run_in": "HLE17", "in_general": "Each meta-GGA is self-consistent on the ground state's structure and magnetic order, without spin–orbit coupling. In our tests against measured gaps, mean errors for s–p semiconductors and wide-gap insulators were: TASK +0.1 and −0.5 eV, mTASK +0.4 and +0.5, LAK −0.2 and −2.4, HLE17 −0.3 and −1.7, and r²SCAN −0.6 and −2.5. All were low for oxides with empty d shells, and TASK averaged −0.7 in oxides and fluorides. VASP gives the levels, and our own scripts find the band edges. Any check in GPAW calls Libxc through a wrapper of our own for LAK and HLE17, and makes some of its PAW files afresh.", "caveats": ["HLE17's authors scaled its exchange and correlation empirically, partly to match semiconductors' measured band gaps, and this crystal may have been among those used."]}, "values": {"band_gap_in_HLE17_in_eV": 0, "excess_of_the_least_direct_gap_over_the_band_gap_in_HLE17_in_eV": null}, "structure": {"origin_choice": 2, "cell": {"a": 4.793, "c": 14.722}, "sites": [["Ba", "4a", 0, 0.75, 0.125], ["Ge", "8e", 0, 0.25, 0.292]], "relaxed_in": "r²SCAN", "starting_structure": "a measured one from the Crystallography Open Database"}, "notes_on_the_results": {"notes": ["Band gap in HLE17, by VASP, on the structure that r²SCAN gave: none, as the valence and conduction bands overlap, by at least 0.55 eV.", "Band gap in r²SCAN itself, by our DFT code in the ground state: none, as the valence and conduction bands overlap, by at least 0.63 eV."]}, "run_times": {"this_calculation": ["VASP, HLE17 ground state and band-edge search (6 atoms, 147 k-points): 3.4 min on 16 vCPUs (Intel Xeon)."]}}